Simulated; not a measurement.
{"step": "cyclo[CH(SiI3)CHCHCHCH]* → cyclo[CH(SiI2)CHCHCHCH]* + I*", "face": "CoSi₂(110)", "about": "Part of a network of reactions for the thermal atomic layer deposition of CoSi2 on itself. The slab was cut from the crystal at rev-vdW-DF2's lattice (a = 5.349 Å), and is 7.6 Å thick, with its lowest 60% of atoms held and Co and Si outermost. In rev-vdW-DF2 its surface energy is 16% above that of the lowest face that was tried, (111), at chemical potentials midway between those of the film's equilibria with its two neighbouring solids. In rev-vdW-DF2's tests of this slab with Cl, CO and an adatom, a finer k-mesh than the energies' moved an energy of adsorption by up to 0.03 eV (1.8%), a wider cell (where the site was the same) by 0.02 eV (1.3%), and more held layers by 0.03 eV (1.8%), where the percentages are of those energies' mean size.", "method": "Plane-wave PAW DFT in our DFT code. rev-vdW-DF2 made the structures and vibrations, from starts that learned potentials proposed, and r²SCAN+rVV10, optB88-vdW and RPBE are single points on those structures. optB88-vdW is close kin to rev-vdW-DF2, so their agreement shows little, and RPBE has no dispersion, so it binds large fragments too weakly. A star marks what is adsorbed. Each fragment is alone in its cell on a clean face, where a film that grows is crowded and rough. Energies are electronic, with no zero-point energy unless they say so. The slab is Co30Si60, with its lowest 54 atoms held, in a cell of 1.21 nm² by 27.5 Å, with a dipole correction. Its k-mesh is 2×2 shifted for structures and 3×3 shifted for energies, which are extrapolated from a Gaussian smearing of 0.2 eV. Each energy had a search for lower electronic states. rev-vdW-DF2's also tested for a magnet, and the other methods have spin only where it found one. Wavenumbers are with the slab held still, so by the reduced mass the stretch of a bond to one of its atoms is too low, by up to about half where that atom is much the lighter. Reactants and products are each at their lowest found, and apart, from runs that aren't among those timed here. For a metal complex that any cycle doses, a whole silane, H2, O2, O3 and N2O, that is only among the forms in which it lands from the gas. Free molecules and solids were relaxed in rev-vdW-DF2 too, in cells and meshes of their own, and each method has one cutoff for them and the slab. Atoms count as bonded within 1.22 times the sum of their covalent radii plus 0.1 Å, and hollows of different stacking aren't told apart.", "search": "The learned potential PET-MAD began 18 scans and 40 guesses with the bonds half made, and refined the lowest, which it also tried at 24 other places. Another learned potential climbed from 32 copies of the lowest tops. DFT tried 3 of the lowest paths, and a lower one may exist. Moves between sites and conformers are taken to be faster than the step. One calculator jumped between all these structures, which is the likely cause of any warning on its trajectory's energy.", "known_errors": ["Against 15 barriers of small molecules on Ru, Rh, Ir and NiAl, derived from measurements (three are those of functionals that match molecular beams, one of them RPBE), the mean absolute error was 0.41 eV (46% of the mean size) in rev-vdW-DF2, 0.50 (55%) in r²SCAN+rVV10, 0.35 (39%) in optB88-vdW and 0.16 (18%) in RPBE. On average rev-vdW-DF2 put the 7 from the gas 0.56 eV (77%) too low, the 5 splittings on the surface 0.29 eV (31%) too low and the 3 recombinations 0.28 eV (22%) too high. In rev-vdW-DF2, 29 differences between them of over 0.2 eV (0.87 on average) were 58% off, and 86% had the right sign. So rev-vdW-DF2 missed our pass mark (0.2 eV and 25%, with differences under 50% off and 85% right in sign). RPBE met it. Trends between faces are barely tested. No measured case had a halogen, a precursor or a large ligand, or was on Mo or a silicide.", "A random 162 steps were searched again on PET-MAD alone, about three times as hard and from another seed. In rev-vdW-DF2 its top was over 0.1 eV lower (about 14% of a typical barrier) in 24, and that much higher in 11. Only 10 of the lower ones were converged saddles that lead to the products, and those were at most 0.5 eV lower.", "As a test of the program alone, VASP made r²SCAN+rVV10 single points on the same structures for 1099 steps of smaller fragments without spin. Its barriers differed from our DFT code's by a mean 0.004 eV (0.6% of their mean size), and by at most 0.03."], "outcome": "The top is a saddle that was converged on DFT's forces, with a negative curvature along its mode. DFT relaxations from its two sides gave the structures before and after it. Those could stop at 0.05 eV/Å, so either may be a shelf and no true minimum. It's the highest point of a path of several stages, not all of which DFT followed. ", "top_above_the_reactants_eV": {"rev-vdW-DF2": 0.47, "r²SCAN+rVV10": 0.49, "optB88-vdW": 0.46, "RPBE": 0.74, "range": "0.28 eV, 52% of their mean size (0.03 eV without RPBE)"}, "top_above_the_free_molecule_eV": {"rev-vdW-DF2": -1.29, "r²SCAN+rVV10": -1.54, "optB88-vdW": -1.25, "RPBE": 0.81, "range": "2.35 eV, 192% of their mean size (0.29 eV without RPBE)", "signs": "differ, but only by RPBE's"}, "reaction_energy_eV": {"rev-vdW-DF2": -1.48, "r²SCAN+rVV10": -1.71, "optB88-vdW": -1.39, "RPBE": -0.94, "range": "0.77 eV, 56% of their mean size (0.32 eV without RPBE)", "signs": "agree"}, "rates": {"about": "By transition-state theory, at kT/h over the highest in free energy of the top and the two sides, with no tunnelling, diffusion or count of equivalent paths. Where two fragments meet, a constant is per site, and is to be multiplied by both coverages. The adsorbate's atoms vibrate harmonically on a rigid slab, with imaginary modes and those under 50 cm⁻¹ raised to that, which understates the entropy of what is loosely bound.", "°C": [200, 300, 400], "forward": {"rev-vdW-DF2_zero_point_change_to_the_top_eV": -0.03, "rev-vdW-DF2_prefactor_over_the_top_at_300_°C_per_s": "6.8e+12", "log10_rate_constant_per_s": {"rev-vdW-DF2": [8.1, 9.0, 9.6], "r²SCAN+rVV10": [7.9, 8.8, 9.5], "optB88-vdW": [8.2, 9.0, 9.6], "RPBE": [5.2, 6.6, 7.6], "range": [3.0, 2.4, 2.0], "range_without_RPBE": [0.3, 0.2, 0.1]}}, "backward": {"rev-vdW-DF2_zero_point_change_to_the_top_eV": -0.02, "rev-vdW-DF2_prefactor_over_the_top_at_300_°C_per_s": "1.3e+13", "log10_rate_constant_per_s": {"rev-vdW-DF2": [-7.5, -3.8, -1.3], "r²SCAN+rVV10": [-10.1, -6.0, -3.1], "optB88-vdW": [-6.5, -3.0, -0.6], "RPBE": [-4.7, -1.5, 0.7], "range": [5.4, 4.5, 3.8], "range_without_RPBE": [3.6, 3.0, 2.5]}}, "from_the_gas": {"about": "Of an ideal gas that is trapped at every collision, and then either leaves or takes this step, on 15 sites a nm².", "collisions_per_site_and_s_at_10_Pa": [3700.0, 3400.0, 3100.0], "log10_chance_per_collision": {"rev-vdW-DF2": [0.0, 0.0, 0.0], "r²SCAN+rVV10": [0.0, 0.0, 0.0], "optB88-vdW": [0.0, 0.0, 0.0], "RPBE": [-16.6, -15.0, -13.9], "range": [16.6, 15.0, 13.9], "range_without_RPBE": [0.0, 0.0, 0.0]}}}, "in_rev-vdW-DF2": {"apart": {"cyclo[CH(SiI3)CHCHCHCH]*": "I to 1 Co; C to 1 Si (×2); C to 1 Co (×2)", "I*": "I to 1 Co and 1 Si", "cyclo[CH(SiI2)CHCHCHCH]*": "I to 1 Co and 1 Si; Si to 1 Co and 1 Si; C to 1 Si (×4)"}, "along_the_path": {"before": {"eV_against_the_top_on_the_structures_mesh": -0.11, "parting_I1–Si2_Å": 2.5, "bonded": "I to 1 Co (×2); C to 1 Si (×2)"}, "top": {"eV_against_the_top_on_the_structures_mesh": 0.0, "parting_I1–Si2_Å": 2.57, "bonded": "I to 1 Co and 1 Si; I to 1 Co; C to 1 Si (×2)"}, "after": {"eV_against_the_top_on_the_structures_mesh": -0.6, "parting_I1–Si2_Å": 3.38, "bonded": "I to 1 Co and 2 Si; Si to 1 Co and 1 Si; I to 1 Co and 1 Si; C to 1 Si (×2)"}}, "at_the_top": {"bonds_to_the_slab_Å": {"I1–Co(s)": [2.68], "I1–Si(s)": [3.07], "I4–Co(s)": [2.6], "C11–Si(s)": [1.97], "C13–Si(s)": [1.94]}, "own_bonds_Å": {"I1–Si2": 2.57, "Si2–I3": 2.54, "Si2–I4": 2.64, "Si2–C5": 1.91, "C5–C7": 1.5, "C7–C9": 1.34, "C9–C11": 1.49, "C5–C13": 1.56, "C11–C13": 1.54}, "bader_charge_e": -1.14, "bader_charges_e": {"I1": -0.26, "Si2": 1.5, "I3": -0.44, "I4": -0.22, "C5": -0.64, "C7": -0.05, "C9": -0.04, "C11": -0.54, "C13": -0.59}, "work_function_eV": {"clean": 5.09, "with_it": 4.74}, "d_band_centre_of_the_bonded_atoms_when_clean_eV": -1.17, "largest_move_of_a_slab_atom_Å": 0.34, "wavenumbers_cm-1": "32i 25 29 38 48 72 81 91 96 109 171 218 226 255 310 330 390 427 574 628 726 733 773 904 908 927 992 998 1022 1045 1096 1107 1139 1200 1235 1302 1560 2759 2886 2956 3088 3117", "structure_Å": "I1 0.00 0.00 2.51; Si2 2.53 -0.38 2.76; I3 2.69 -0.32 5.29; I4 3.13 -2.94 2.59; C5 3.59 1.10 2.21; H6 4.09 0.68 1.30; C7 4.67 1.68 3.09; H8 5.31 1.08 3.73; C9 4.81 2.99 2.82; H10 5.58 3.64 3.24; C11 3.82 3.45 1.80; H12 3.40 4.45 1.97; C13 2.75 2.34 1.78; H14 1.99 2.55 2.56; Co(s) 1.18 -0.04 0.11; Si(s) -0.59 1.50 -0.11; Co(s) 2.63 -3.51 0.10; Si(s) 4.62 3.41 -0.01; Si(s) 1.86 2.26 0.06"}}, "notes": ["cyclo[CH(SiI3)CHCHCHCH]* is taken as it lands from the gas, with no full bond from its Si to the slab. A form with one may be much lower, and may be the one in which it lands on another face."], "run_times": ["a search for a fragment's poses with the learned potential PET-MAD (104 atoms): 1,171 s on 16 vCPUs (AMD EPYC).", "a search for a step's saddles with the learned potential PET-MAD (104 atoms): 1,700 s on 16 vCPUs (Intel Xeon).", "rev-vdW-DF2 search for a saddle and its ends in our DFT code, with the learned potential PET-MAD choosing the steps, 2 runs (104 atoms): 761 to 1,247 s each on 16 vCPUs (AMD EPYC, Intel Xeon).", "rev-vdW-DF2 relaxation of a slab in our DFT code (90 atoms): 25 s on 16 vCPUs (AMD EPYC).", "rev-vdW-DF2 single point on a slab in our DFT code, with a search for lower electronic states, 3 runs (90 to 104 atoms): 54 to 509 s each on 16 vCPUs (AMD EPYC, Intel Xeon).", "r²SCAN+rVV10 single point on a slab in our DFT code, with a search for lower electronic states, 2 runs (90 to 104 atoms): 232 to 262 s each on 16 vCPUs (AMD EPYC, Intel Xeon).", "optB88-vdW single point on a slab in our DFT code, with a search for lower electronic states, 2 runs (90 to 104 atoms): 83 to 86 s each on 16 vCPUs (AMD EPYC).", "RPBE single point on a slab in our DFT code, with a search for lower electronic states, 2 runs (90 to 104 atoms): 59 to 65 s each on 16 vCPUs (AMD EPYC).", "searches for saddles and their ends with a learned potential, and not DFT (104 atoms): 25 s on one shared H100.", "rev-vdW-DF2 force constants of an adsorbate by finite differences in our DFT code, 3 runs (104 atoms): 524 to 1,115 s each on 16 vCPUs (AMD EPYC, Intel Xeon)."]}